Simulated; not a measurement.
{"formula": "EuOBr", "space_group": "P4/nmm", "property": "magnetic ordering temperature, exchange couplings and magnons", "method": {"name": "r²SCAN+U (U = 5.4 eV on Eu) linear response, with a classical Monte Carlo", "program": "The DFT code and UppASD 6.0.2", "known_error": "Our tests had too few crystals with such spins to give its error."}, "notes": ["These values belong to the calculated collinear order, which may well not be the real one, and another order would have others.", "The spins are turned slightly, with all the electrons free to relax, and the energy is mapped on E = −Σ J e·e over pairs of unit vectors, so a positive J favours parallel spins.", "The response is on a k-mesh of 144 points, with 72 empty bands and a smearing of 0.05 eV.", "The Curie–Weiss temperature is much rougher than an ordering temperature, and can have the wrong sign where couplings compete.", "The remaining notes are on the crystal's structure and ground state.", "r²SCAN can make the volume of a compound of divalent Eu 5% too small. It also binds trivalent Eu too weakly, by about 0.6 eV for each Eu atom beyond its usual error, in our test against measurement."], "caution": "Some of these results are doubtful; see the notes after them.", "values": {"curie_temperature_K": null}, "structure": {"origin_choice": 2, "cell": {"a": 3.898, "c": 8.072}, "sites": [["Eu", "2c", 0.25, 0.25, 0.1483], ["O", "2a", 0.75, 0.25, 0], ["Br", "2c", 0.25, 0.25, 0.656]], "relaxed_in": "r²SCAN+rVV10", "starting_structure": "a measured one from the Crystallography Open Database"}, "ground_state": {"method": "r²SCAN+rVV10", "program": "dft", "energy_above_hull_meV_per_atom": 0, "magnetic_order": "ferromagnetic", "kind_of_order_is_decided_in_this_method": false}, "notes_on_the_results": {"notes": ["None of the figures below is given as a value, since its Eu has the moment of the trivalent ion, whose real orbital moment cancels its spin, so that the real crystal may lack the model's spins on Eu.", "In this calculation it is an insulator. Its spins are Eu 5.99 μB, with what they induce around them.", "The chief couplings in meV, each with the first atom's number of such neighbours: Eu–Eu +0.01 (4 at 3.65 Å), −0.31 (4 at 3.90 Å), −0.07 (4 at 5.51 Å).", "All of one atom's couplings add up to: Eu −1.50 meV. The model fades them out between 7 and 14 Å, and each sum is of the faded ones, though the chief couplings are given whole.", "Cooled in UppASD, the model ends in a spiral or canted state, 1.2 meV per spin below this order. In that state the Eu–Eu pairs at 3.65 Å that are parallel in this order have a mean cosine of 0.00, and the Eu–Eu pairs at 3.90 Å that are parallel in this order have a mean cosine of −1.00.", "In a classical Monte Carlo (UppASD) the cooled state orders at 1.5 K, against 3.8 K in mean field. That state isn't the collinear order that was calculated. Couplings from small turns may not hold so far from the calculated order, so they suggest only that turning some spins would lower it. In one direction its order has next to no stiffness, since its layers or chains are hardly coupled or since couplings cancel, and a lone layer or chain of such spins never quite orders. So the Monte Carlo's figure is only an estimate: the temperature at which the order spreads across the finite sample that was simulated, or across one of its layers. Whether and where the real crystal orders would depend on its anisotropy and on quantum fluctuations, which are left out. The Curie–Weiss temperature is −5.8 K.", "In our tests this response put near neighbours' couplings up to about 4 meV too far in favour of the order that it started from. With couplings as weak as these, that can decide whether the order is stable, and raise its temperature and its magnons' energies and speeds.", "The remaining notes are on the crystal's structure and ground state.", "Its Eu has a moment of about 6 μB, which marks it as trivalent, or nearly so. The real trivalent ion has no moment in its ground state, since its orbital moment, which is left out here, cancels its spin. r²SCAN+rVV10 also puts its one empty majority-spin 4f level at or just above the Fermi level, which closes any real gap or makes it far too narrow.", "The magnetic order is undecided, since the lowest states are too close to rank with confidence.", "r²SCAN puts europium's filled 4f states too high, which often closes a gap, and then makes its magnetic order unreliable. In that functional the crystal's electrons nearly fill whole bands, so the real one may well be a semiconductor.", "r²SCAN+rVV10 can choose the wrong magnetic order in a metal."]}, "run_times": {"this_property": ["r²SCAN+U single point (6 atoms, 128 k-points, spin-polarised, light settings): 9 s on 4 vCPUs (AMD EPYC).", "r²SCAN+U single point with exchange couplings (6 atoms, 144 k-points, spin-polarised): 51 s on 16 vCPUs (AMD EPYC).", "UppASD, classical Heisenberg Monte Carlo temperature scan with the model's ground state (2 spins and 178 couplings per cell, supercells of some thousands of spins): 67 s on 16 vCPUs (Intel Xeon).", "Together these used 32 vCPU-minutes."]}}